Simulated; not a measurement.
{"formula": "La4InSb2", "space_group": "I-42d", "property": "plasma frequency and Fermi velocity", "method": {"name": "r²SCAN+rVV10", "program": "The DFT code and BoltzTraP2 26.3.1", "known_error": "In our tests on 28 metals, its plasma frequencies missed the measured ones by 13% in the median and were mostly too high, most of all in the magnets Fe and FeSn, at 1.7 and 2.6 times the measured."}, "notes": ["BoltzTraP2 interpolated the bands from 59 irreducible k-points. The sums over the Fermi surface are at 300 K, without spin–orbit coupling. The plasma frequency is Drude's, unscreened. All electrons are taken to have one mean free path λ, which isn't calculated. Correlations that make electrons heavier are left out.", "These are the figures of the magnetic order that is given, and can change much with that order."], "caution": "The crystal's structure or ground state is in some doubt; see the notes after the results.", "values": {"plasma_frequency_eV": 1.42, "rms_fermi_velocity_1e5_m_per_s": 1.7, "resistivity_times_mean_free_path_1e-16_ohm_m2": 46.3, "lowest_plasma_frequency_eV": 1.38, "highest_plasma_frequency_eV": 1.49, "resistivity_times_mean_free_path_along_best_axis_1e-16_ohm_m2": 43.7, "resistivity_times_mean_free_path_along_worst_axis_1e-16_ohm_m2": 47.7, "spin_polarisation_of_current_percent": 45}, "structure": {"cell": {"a": 9.695, "c": 9.803}, "sites": [["La", "16e", 0.0702, 0.1792, 0.304], ["In", "4a", 0, 0, 0], ["Sb", "8d", 0.3761, 0.25, 0.125]], "relaxed_in": "r²SCAN+rVV10", "starting_structure": "a calculated one, made by putting other elements into a structure from the Materials Project or the Crystallography Open Database and relaxing it with the learned potential PET-OMat"}, "ground_state": {"method": "r²SCAN+rVV10", "program": "dft", "energy_above_hull_meV_per_atom": 21, "magnetic_order": "ferromagnetic", "kind_of_order_is_decided_in_this_method": false}, "notes_on_the_results": {"notes": ["The plasma frequency is 1.38 eV in the ab plane and 1.49 along c, with a root mean square of 1.42.", "The resistivity times λ is 47.7 × 10⁻¹⁶ Ω m² in the ab plane and 43.7 along c, with a harmonic mean of 46.3.", "The mean plasma frequency is 1.21 eV for the majority spin and 0.75 eV for the minority spin, which add in squares. In these sums the two spins have 0.45 and 0.44 states per eV and atom, with root-mean-square velocities of 2.03 and 1.26 × 10⁵ m/s. With one relaxation time, the current's spin polarisation is 45%, in favour of the majority spin.", "The remaining notes are on the crystal's structure and ground state.", "The magnetic order is undecided, since the lowest states are too close to rank with confidence. DFT often gives a metal weak moments that the real one lacks, so this one's may not be real."]}, "run_times": {"this_property": ["r²SCAN+rVV10 single point with band energies, 3 runs (14 atoms, 192 k-points, spin-polarised): from 74 s (bands at 27 k-points) to 4.2 min (bands at 320 k-points) on 16 vCPUs (AMD EPYC), summing to 6.9 min.", "BoltzTraP2, band interpolation and Boltzmann transport, 2 runs (14 atoms, 18 bands): 3 s (27 irreducible k-points) and 3 s (59 irreducible k-points) on 4 vCPUs (AMD EPYC).", "Together these used 1.8 vCPU-hours."]}}